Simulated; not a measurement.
{"formula": "MgAs2", "space_group": "I4_122", "property": "large polarons", "method": {"name": "r²SCAN, by Fröhlich's model and Feynman's solution of it, from the band masses, the Born charges and the vibrations at Γ", "program": "dft", "known_error": "In our tests on six simple semiconductors and halides, the electrons' coupling lay within 20% of the value that follows from measurements in five (listed by Devreese, arXiv:cond-mat/0004497) and was half of it in CuCl (whose measured phonon we took from memory), and holes, edges of d or f bands and compounds of Pb, Bi or Po weren't tested."}, "notes": ["Spin–orbit coupling is left out. Where an edge is made of the levels of As, other than s levels, it can change that carrier's mass severalfold, and the other values change with the mass.", "Masses are in electron masses, at the polar phonons' energy from each band edge, and α is the Fröhlich coupling. The model leaves out short-range forces, which can trap a carrier whatever its α.", "Here k is in the reciprocal vectors of the cell that is given.", "The remaining notes are on the crystal's structure and ground state.", "The gap in r²SCAN is typically 20 to 30% too narrow, by our tests."], "caution": "Some of these results are doubtful; see the notes after them.", "structure": {"cell": {"a": 7.945, "c": 4.602}, "sites": [["Mg", "4a", 0, 0, 0], ["As", "8f", 0.4432, 0.25, 0.125]], "relaxed_in": "r²SCAN", "starting_structure": "a calculated one from the Alexandria database"}, "values": {"electron_frohlich_coupling": 0.289, "electron_polaron_binding_meV": 7.5, "electron_polaron_mass_m_e": 0.17, "hole_frohlich_coupling": 0.436, "hole_polaron_binding_meV": 11, "hole_polaron_mass_m_e": 0.37, "mean_longitudinal_polar_phonon_meV": 26}, "ground_state": {"method": "r²SCAN", "program": "dft", "energy_above_hull_meV_per_atom": 46, "magnetic_order": "none"}, "notes_on_the_results": {"notes": ["ε∞ is 9.33 and ε₀ is 12.9, and 1/ε∞ − 1/ε₀, as a mean over directions, is 0.0297. The longitudinal polar modes that screen most lie between 11 and 39 meV. One mean stands for them only roughly.", "Electrons, at the zone-boundary point k = (1, 0, 0): the conductivity mass is 0.16, and α uses ⟨√m⟩² = 0.17. Summed over the polar modes, α is 0.29, and with a mean phonon of 26 meV the length √(ħ/2mω) is 29.8 Å. The polaron is bound by 7.5 meV, and its mass is 0.17.", "Holes, at the zone-boundary point k = (1, 0, 0): the conductivity mass is 0.34, and α uses ⟨√m⟩² = 0.38. Summed over the polar modes, α is 0.44, and with a mean phonon of 26 meV the length √(ħ/2mω) is 19.7 Å. The polaron is bound by 11.3 meV, and its mass is 0.37. With the band's anisotropy, the coupling is taken to add to the polaron's mass as α = 0.51 would in a round band. By direction and band, the masses run from about 0.18 to 0.62 or more, so one mass stands for them only roughly.", "With so narrow a calculated gap, ε∞ and a light band's mass can be far off, and the polarons' values with them.", "The remaining notes are on the crystal's structure and ground state.", "Only estimates put some other structures of this formula higher, so one may still be lower. They rest on stored DFT results in the DFT code's r²SCAN+rVV10, shifted by a fit to the scale of the DFT code's r²SCAN. Only the shift depends on structures that a learned potential relaxed."]}, "run_times": {"this_property": ["r²SCAN DFPT Γ-point phonons, permittivity and Born charges with their ground state (6 atoms, 160 k-points, 640-point k-mesh for the density and further k-points of its own for the field's response): 35 s on 16 vCPUs (AMD EPYC).", "r²SCAN single point with band energies (6 atoms, 81 k-points, bands at 49 k-points): 17 s on 4 vCPUs (Intel Xeon).", "Together these used 10 vCPU-minutes."]}}